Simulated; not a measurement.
{"property": "hyperfine couplings of a paramagnetic defect, as ESR and ENDOR would see them", "host": "wurtzite ZnO", "formula": "ZnO", "defect": "Na on a site of Zn next to Na on a site of Zn", "symbol": "Na_Zn–Na_Zn", "charge": -1, "spin_S": "1/2", "method": "Every coupling is calculated by DFT, and not measured, in the plane-wave PAW program VASP 6.6.1 (a patched build), with the tensors as in Szász, Hornos, Marsman and Gali (Phys. Rev. B 88, 075202). Each is under its method's name: the screened hybrid HSE06; DD-PBE0, an unscreened hybrid with a share of 1/ε∞ = 0.229 of exact exchange (with ε∞ from r²SCAN in our DFT code); the meta-GGA r²SCAN; or the GGA PBEsol. With less exact exchange a trapped carrier tends to spread further. The cell has 140 sites, on r²SCAN's lattice from our DFT code, with the Γ point alone, a cutoff of 400 eV and the PAW files Na_pv, O and Zn_GW. The starting structure and the spin came from an earlier search over sites, shapes and spins, in r²SCAN and HSE06 in our DFT code. HSE06 relaxed it at that spin, aiming at forces under 0.05 eV/Å. Each method was then made self-consistent at that one structure and spin, from HSE06's orbitals. To show the one k-point's error, which is probably smaller in the hybrids, PBEsol was also run on a 2×2×2 Monkhorst–Pack mesh. The contact term includes VASP's perturbative term for the core's polarisation at O, which VASP finds with a GGA's potential in every method. It leaves out the frozen core's polarisation at Na and Zn. The calculation is scalar-relativistic, with no spin–orbit coupling, and so has no g shift and no orbital term. It has no vibrations either. Nuclear spins, moments and abundances are from EasySpin's table, after Stone (IAEA INDC(NDS)-0658 and 0650). For Zn the quadrupole moment is from Stone's later table (INDC(NDS)-0833).", "lab_check": "For nuclei other than transition-metal guests' own, the method passed its check against 73 measured couplings of 45 centres: HSE06's median error in a coupling's size was 7%, with 65 within 30%. DD-PBE0's was 7%, r²SCAN's 10% and PBEsol's 19%. HSE06's median error in 16 measured quadrupole couplings' sizes was 8%, and 58 of 71 centres had the point group of their source's model. Signs weren't checked, and many of the measured values were read from abstracts or from others' tables. Another 8 measured centres have no finished calculation.", "known_error": "In tests in HSE06 on a few centres, the largest coupling of the atom with the most spin changed by up to 7% in a cell twice as large (5 centres, in SiC, AlN, Si₃N₄ and HfO₂), by up to 3% with a higher cutoff and finer grids (9 centres), and by under 1% when relaxed further (10). In the first two of those tests, weaker couplings changed by up to 11% and 6%. All of those were at the Γ point. For five more centres in smaller cells of InGaZnO₄, In₂O₃ and ZnO, three of them at a mean-value point, the higher cutoff and finer grids changed none by over 4%. In narrower gaps the spin reaches further, and the errors are larger: for Se⁺ in Si, in PBEsol, 512 sites on a mesh changed the nearest Si's coupling by about 20%, and a weaker one by over a factor of two. Each PAW file was tested on a few small radicals or free ions, against all-electron X2C in PySCF in the same functional, with the coupling's operator by our own code. Each isotope below has VASP's error in a for the worst test with s-like spin, and for the worst with pure p or d spin, whose a comes from polarisation alone, where there was such a test. Those errors are percentages of the all-electron HSE06 value, and a positive one lies on the side away from zero. With p or d spin, much of r²SCAN's and PBEsol's difference from HSE06 in a is this error in the core's treatment, so b and the atoms' spins compare the functionals more fairly. The field gradients weren't tested in that way. Quadrupole couplings of B, Zn, Ga, Ge and In may be somewhat off. Searching 61 defects again, with three times the random moves, found a lower state at 7 of their 183 stable charges (4%).", "definitions": "Couplings are for H = S·A·I, with the state's whole spin S, and include the sign of the isotope's magnetic moment. The isotropic part a is the contact term. The axial part b is half of the dipolar principal value of largest size, so an axial tensor has a + 2b along its axis and a − b across it. At g = 2, 28.0 MHz splits a line by 1 mT. Vzz is the electric field gradient's principal value of largest size, and η is |Vxx − Vyy|/|Vzz|. In the methods other than HSE06, b and Vzz are from the principal values whose axes lie nearest to HSE06's. An atom's spin is the net spin, in electrons, of all the space that is nearer to it than to any other atom, so a vacancy's is shared among its neighbours. The parts by angular momentum are those within its PAW sphere, which misses much of a diffuse orbital and can take in some of a neighbour's. Places are in Å from the defect's middle. They and the axes are in the Cartesian frame of the primitive cell below. A small v is a vacancy.", "notes": ["In PBEsol most of the spin has spread or moved to other atoms than HSE06's, as when the level falls in a band, so the values there aren't of the same state.", "In PBEsol on the mesh a level is partly filled, or a filled one lies above an empty one, so there the state isn't a gapped ground state at this spin."], "structure_in_HSE06": {"in_words": "One Na lies on a 4-fold site of Zn, with 4 O at 2.15 to 2.25 Å. One Na lies on a 4-fold site of Zn, with 4 O at 2.14 to 2.27 Å. Those two atoms are 3.23 Å apart.", "atoms_as_element_x_y_z_spin": ["Na 0.00 -0.95 1.30 0.00", "Na 0.00 0.95 -1.30 0.01", "O 0.00 -1.11 -1.89 0.00", "O 1.82 -1.91 0.68 0.00", "O -1.82 -1.91 0.68 0.00", "O -1.77 2.04 -1.87 0.01", "O 1.77 2.04 -1.87 0.01", "O 0.00 -0.83 3.49 0.02", "O 0.00 1.27 0.95 0.87"]}, "spin_on_all_atoms_by_element": {"HSE06": {"Na": 0.01, "O": 0.98, "Zn": 0.01}, "DD-PBE0": {"Na": 0.01, "O": 0.98, "Zn": 0.01}, "r²SCAN": {"Na": 0.0, "O": 0.9, "Zn": 0.09}, "PBEsol": {"Na": 0.01, "O": 0.85, "Zn": 0.14}, "PBEsol on the mesh": {"Na": 0.0, "O": 0.86, "Zn": 0.14}}, "isotopes": {"²³Na": {"I": "3/2", "γ/2π_MHz/T": 11.269, "Q_barn": 0.104, "natural_abundance_percent": 100.0, "tests_on_radicals": {"with s-like spin": {"all_electron_a_in_HSE06_MHz": 877, "VASP's_error_percent": {"HSE06": -3, "r²SCAN": -13, "PBEsol": -3}}}}, "¹⁷O": {"I": "5/2", "γ/2π_MHz/T": -5.774, "Q_barn": -0.0256, "natural_abundance_percent": 0.038, "tests_on_radicals": {"with s-like spin": {"all_electron_a_in_HSE06_MHz": -275, "VASP's_error_percent": {"HSE06": 3, "r²SCAN": 15, "PBEsol": 6}}, "with pure p spin": {"all_electron_a_in_HSE06_MHz": -58.8, "VASP's_error_percent": {"HSE06": 5, "r²SCAN": 69, "PBEsol": 19}}, "VASP's_error_in_b_in_HSE06_percent": 2}}, "⁶⁷Zn": {"I": "5/2", "γ/2π_MHz/T": 2.669, "Q_barn": 0.122, "natural_abundance_percent": 4.1, "tests_on_radicals": {"with s-like spin": {"all_electron_a_in_HSE06_MHz": 577, "VASP's_error_percent": {"HSE06": -2, "r²SCAN": -1, "PBEsol": 0}}, "VASP's_error_in_b_in_HSE06_percent": 3}}}, "about_the_shells": "No symmetry was imposed on the runs. The approximate point group has those of the crystal's operations that keep the nearby atoms within 0.07 Å (0.2 Å in a flexible network, if its bonds match), and the main spins and their couplings within 15%, in HSE06 or on a mesh if one was run. Spins and tensors are averaged over it, since the supercell and its k-point often have less symmetry than the defect. Where they split like nuclei by more than that, the group found is too low. A shell is the nuclei of one element that lie about as far from the defect's middle and whose principal values match within about 5% of the largest, by symmetry or by chance. Its values are their mean, and its place, neighbours and axis are those of one of them. Only the defect's own atoms, those with the most spin and the most strongly coupled are given, and none that lies nearly as close to the defect's image in the next cell. The values are for one frozen structure, whose spin can be gathered on fewer atoms than ESR finds. A real centre that hops or tunnels between like distortions shows their average, and one on another of the host's sites may differ.", "approximate_point_group": "Cs", "shells": [{"nucleus": "²³Na", "count": 1, "role": "the defect's own", "place_Å": "0.00 0.95 -1.30", "from_the_nearest_atom_with_the_most_spin_Å": 2.27, "neighbours": "4 O at 2.14 to 2.27 Å", "spin_on_each_atom": {"HSE06": 0.006, "DD-PBE0": 0.006, "r²SCAN": 0.0, "PBEsol": 0.0, "PBEsol on the mesh": 0.001}, "spin_in_its_sphere_in_HSE06": {"s": -0.001, "p": 0.002}, "isotropic_a_MHz": {"HSE06": -4.69, "DD-PBE0": -5.41, "r²SCAN": -6.68, "PBEsol": -4.42, "PBEsol on the mesh": -5.26}, "axial_b_MHz": {"HSE06": 4.13, "DD-PBE0": 4.12, "r²SCAN": 1.33, "PBEsol": 0.78, "PBEsol on the mesh": 1.19}, "principal_values_in_HSE06_MHz": [-8.85, -8.79, 3.58], "axis_of_b_in_HSE06": "0.00 0.20 0.98", "quadrupole_coupling_eQVzz/h_MHz": {"HSE06": 5.38, "DD-PBE0": 5.35, "r²SCAN": 3.31, "PBEsol": 2.73, "PBEsol on the mesh": 2.9}, "η_in_HSE06": 0.22}, {"nucleus": "²³Na", "count": 1, "role": "the defect's own", "place_Å": "0.00 -0.95 1.30", "from_the_nearest_atom_with_the_most_spin_Å": 2.25, "neighbours": "4 O at 2.15 to 2.25 Å", "spin_on_each_atom": {"HSE06": 0.005, "DD-PBE0": 0.004, "r²SCAN": 0.003, "PBEsol": 0.004, "PBEsol on the mesh": 0.003}, "spin_in_its_sphere_in_HSE06": {"s": -0.001, "p": 0.001}, "isotropic_a_MHz": {"HSE06": -3.98, "DD-PBE0": -4.63, "r²SCAN": -7.78, "PBEsol": -4.34, "PBEsol on the mesh": -5.61}, "axial_b_MHz": {"HSE06": 3.81, "DD-PBE0": 3.74, "r²SCAN": 2.99, "PBEsol": 2.49, "PBEsol on the mesh": 2.26}, "principal_values_in_HSE06_MHz": [-7.86, -7.72, 3.63], "axis_of_b_in_HSE06": "0.00 1.00 -0.08", "quadrupole_coupling_eQVzz/h_MHz": {"HSE06": 4.34, "DD-PBE0": 4.28, "r²SCAN": 3.3, "PBEsol": 2.9, "PBEsol on the mesh": 2.84}, "η_in_HSE06": 0.57}, {"nucleus": "¹⁷O", "count": 1, "role": "the one with the most spin in HSE06", "place_Å": "0.00 1.27 0.95", "neighbours": "2 Zn at 1.98 Å and 2 Na at 2.25 to 2.27 Å", "spin_on_each_atom": {"HSE06": 0.869, "DD-PBE0": 0.856, "r²SCAN": 0.502, "PBEsol": 0.356, "PBEsol on the mesh": 0.378}, "spin_in_its_sphere_in_HSE06": {"s": 0.012, "p": 0.688}, "isotropic_a_MHz": {"HSE06": -45.5, "DD-PBE0": -43.9, "r²SCAN": -55.9, "PBEsol": -12.5, "PBEsol on the mesh": -12.4}, "core's_part_of_a_in_HSE06_MHz": 108, "axial_b_MHz": {"HSE06": -127, "DD-PBE0": -125, "r²SCAN": -73.3, "PBEsol": -49.9}, "principal_values_in_HSE06_MHz": [-299, 82.1, 80.1], "axis_of_b_in_HSE06": "0.00 -0.56 0.83", "quadrupole_coupling_eQVzz/h_MHz": {"HSE06": -14.9, "DD-PBE0": -14.6, "r²SCAN": -6.98, "PBEsol": -3.83, "PBEsol on the mesh": -3.53}, "η_in_HSE06": 0.32}, {"nucleus": "⁶⁷Zn", "count": 2, "place_Å": "-1.76 2.04 1.45", "from_the_nearest_atom_with_the_most_spin_Å": 1.98, "neighbours": "4 O at 1.94 to 1.98 Å", "spin_on_each_atom": {"HSE06": 0.005, "DD-PBE0": 0.006, "r²SCAN": 0.012, "PBEsol": 0.015, "PBEsol on the mesh": 0.015}, "spin_in_its_sphere_in_HSE06": {"s": -0.004, "p": -0.007, "d": 0.016}, "isotropic_a_MHz": {"HSE06": -17.0, "DD-PBE0": -17.0, "r²SCAN": -17.9, "PBEsol": -12.9, "PBEsol on the mesh": -12.9}, "axial_b_MHz": {"HSE06": -1.78, "DD-PBE0": -1.88, "r²SCAN": -2.14, "PBEsol": -1.95, "PBEsol on the mesh": -1.7}, "principal_values_in_HSE06_MHz": [-20.6, -15.3, -15.1], "axis_of_b_in_HSE06": "0.79 0.49 0.37", "quadrupole_coupling_eQVzz/h_MHz": {"HSE06": 13.7, "DD-PBE0": 13.6, "r²SCAN": 9.34, "PBEsol": 7.72, "PBEsol on the mesh": 8.13}, "η_in_HSE06": 0.51}, {"nucleus": "¹⁷O", "count": 1, "place_Å": "0.00 -0.83 3.49", "from_the_nearest_atom_with_the_most_spin_Å": 3.3, "neighbours": "3 Zn at 1.92 to 1.93 Å and 1 Na at 2.19 Å", "spin_on_each_atom": {"HSE06": 0.025, "DD-PBE0": 0.027, "r²SCAN": 0.04, "PBEsol": 0.036, "PBEsol on the mesh": 0.036}, "spin_in_its_sphere_in_HSE06": {"s": 0.001, "p": 0.023}, "isotropic_a_MHz": {"HSE06": -3.39, "DD-PBE0": -3.25, "r²SCAN": -5.48, "PBEsol": -2.14, "PBEsol on the mesh": -1.67}, "core's_part_of_a_in_HSE06_MHz": 3.72, "axial_b_MHz": {"HSE06": -4.51, "DD-PBE0": -4.86, "r²SCAN": -6.8, "PBEsol": -5.77, "PBEsol on the mesh": -5.12}, "principal_values_in_HSE06_MHz": [-12.4, 1.17, 1.07], "axis_of_b_in_HSE06": "0.00 -0.67 0.74", "quadrupole_coupling_eQVzz/h_MHz": {"HSE06": 3.55, "DD-PBE0": 3.55, "r²SCAN": 3.7, "PBEsol": 3.8, "PBEsol on the mesh": 3.74}, "η_in_HSE06": 0.16}, {"nucleus": "⁶⁷Zn", "count": 1, "place_Å": "0.00 1.02 4.01", "from_the_nearest_atom_with_the_most_spin_Å": 3.08, "neighbours": "4 O at 1.92 to 1.99 Å", "spin_on_each_atom": {"HSE06": -0.002, "DD-PBE0": -0.002, "r²SCAN": 0.002, "PBEsol": 0.004, "PBEsol on the mesh": 0.003}, "spin_in_its_sphere_in_HSE06": {"s": -0.001, "p": -0.001}, "isotropic_a_MHz": {"HSE06": -2.84, "DD-PBE0": -2.91, "r²SCAN": -3.82, "PBEsol": -2.87, "PBEsol on the mesh": -3.04}, "axial_b_MHz": {"HSE06": -0.13, "DD-PBE0": -0.13, "r²SCAN": -0.17, "PBEsol": -0.18, "PBEsol on the mesh": -0.03}, "principal_values_in_HSE06_MHz": [-3.1, -2.81, -2.62], "axis_of_b_in_HSE06": "1.00 0.00 0.00", "quadrupole_coupling_eQVzz/h_MHz": {"HSE06": -7.38, "DD-PBE0": -7.31, "r²SCAN": -6.16, "PBEsol": -5.9, "PBEsol on the mesh": -6.39}, "η_in_HSE06": 0.1}, {"nucleus": "⁶⁷Zn", "count": 2, "place_Å": "1.61 -1.78 3.98", "from_the_nearest_atom_with_the_most_spin_Å": 4.59, "neighbours": "4 O at 1.93 to 2.00 Å", "spin_on_each_atom": {"HSE06": 0.001, "DD-PBE0": 0.001, "r²SCAN": 0.004, "PBEsol": 0.005, "PBEsol on the mesh": 0.004}, "spin_in_its_sphere_in_HSE06": {"d": 0.001}, "isotropic_a_MHz": {"HSE06": -1.25, "DD-PBE0": -1.34, "r²SCAN": -3.4, "PBEsol": -2.42, "PBEsol on the mesh": -2.34}, "axial_b_MHz": {"HSE06": 0.17, "DD-PBE0": 0.19, "r²SCAN": 0.53, "PBEsol": 0.53, "PBEsol on the mesh": 0.5}, "principal_values_in_HSE06_MHz": [-1.48, -1.35, -0.92], "axis_of_b_in_HSE06": "0.92 -0.34 0.17", "quadrupole_coupling_eQVzz/h_MHz": {"HSE06": -6.94, "DD-PBE0": -6.89, "r²SCAN": -6.54, "PBEsol": -6.62, "PBEsol on the mesh": -6.6}, "η_in_HSE06": 0.46}, {"nucleus": "⁶⁷Zn", "count": 2, "place_Å": "3.27 4.78 1.39", "from_the_nearest_atom_with_the_most_spin_Å": 4.81, "neighbours": "4 O at 1.96 to 1.98 Å", "spin_on_each_atom": {"HSE06": 0.0, "DD-PBE0": 0.001, "r²SCAN": 0.003, "PBEsol": 0.004, "PBEsol on the mesh": 0.003}, "isotropic_a_MHz": {"HSE06": -0.88, "DD-PBE0": -0.92, "r²SCAN": -3.07, "PBEsol": -2.59, "PBEsol on the mesh": -2.07}, "axial_b_MHz": {"HSE06": 0.14, "DD-PBE0": 0.15, "r²SCAN": 0.33, "PBEsol": 0.38, "PBEsol on the mesh": 0.34}, "principal_values_in_HSE06_MHz": [-1.06, -0.98, -0.6], "axis_of_b_in_HSE06": "0.83 0.48 0.30", "quadrupole_coupling_eQVzz/h_MHz": {"HSE06": -2.84, "DD-PBE0": -2.83, "r²SCAN": -2.25, "PBEsol": -2.02, "PBEsol on the mesh": -2.19}, "η_in_HSE06": 0.81}], "agreement_between_methods": {"about": "Each is against HSE06. The overlap is 1 − Σ|s − s′|/Σ(|s| + |s′|) over all atoms, and is 1 where their spins are the same. The counts and the mean are over the shells above that have a principal value of 5 MHz or more in HSE06, and the mean is of the changes' sizes, in the principal value whose axis lies nearest to that of HSE06's largest. DD-PBE0 has nearly HSE06's share of exact exchange in this host, so their agreement is little test.", "DD-PBE0": {"overlap_of_the_atoms'_spins": 0.99, "shells_with_the_same_sign_of_a": "5 of 5", "same_strongest_shell": true, "mean_change_in_the_largest_principal_value_percent": 4}, "r²SCAN": {"overlap_of_the_atoms'_spins": 0.62, "shells_with_the_same_sign_of_a": "5 of 5", "same_strongest_shell": true, "mean_change_in_the_largest_principal_value_percent": 28}, "PBEsol": {"overlap_of_the_atoms'_spins": 0.47, "shells_with_the_same_sign_of_a": "5 of 5", "same_strongest_shell": true, "mean_change_in_the_largest_principal_value_percent": 29}}, "host_crystal": {"space_group": "P6_3mc", "primitive_cell_Å": ["3.2354 0.0000 0.0000", "-1.6177 2.8020 0.0000", "0.0000 0.0000 5.2115"], "supercell_matrix": [[2, 4, -1], [1, -3, -1], [-4, -3, -1]], "nearest_image_Å": 12.4}, "run_times": ["a rough start in PBEsol or PBEsol+U, an HSE06 relaxation, and the couplings in HSE06 and then in the three other methods, and in PBEsol on a mesh, in VASP (140 atoms): 8,393 s on 32 vCPUs (Intel Xeon)."]}